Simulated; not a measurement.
{"formula": "Li2NiO3", "space_group": "C2/m", "property": "band gap", "method": {"name": "HSE06, without phonons or spin–orbit coupling, but for the values that name the coupling", "program": "dft", "known_error": "In our tests on eight compounds of Cr, Fe, Co or Ni without moments, HSE06's gap was always wider than the measured one, by 0.5 to 2.3 eV, about as much as it lay above plain r²SCAN's."}, "notes": ["If this gap lies between the filled and the empty d levels of Ni, HSE06 may overstate it, since in pyrite it sets such levels over 1 eV farther apart than GW does (Zhang and Jiang, 2021, Front. Chem. 9, 747972).", "HSE06's band edges were sought on its k-mesh, at points where the ground state's bands lie at or near their edges, and where its own levels pointed to a narrower gap. So a place that symmetry doesn't fix is usually taken from those bands, and is only rough.", "Coordinates of k are in the reciprocal axes of the conventional cell."], "structure": {"cell": {"a": 4.838, "b": 8.369, "c": 4.943, "beta": 109.28}, "sites": [["Li", "2a", 0, 0, 0], ["Li", "2d", 0, 0.5, 0.5], ["Li", "4g", 0, 0.3374, 0], ["Ni", "4h", 0, 0.1669, 0.5], ["O", "4i", 0.2185, 0, 0.725], ["O", "8j", 0.2469, 0.1787, 0.2781]], "relaxed_in": "r²SCAN+U (U = 2.4 eV on Ni)", "starting_structure": "a calculated one from the Materials Project"}, "values": {"band_gap_eV": 2.88, "gap_type": "indirect", "valence_top_at": "near k = (0.25, 1, −0.25)", "conduction_bottom_at": "near k = (0.15, 1, 0.38)", "least_direct_gap_eV": 3.17, "least_direct_gap_at": "near k = (0.29, 1, −0.35)", "band_gap_with_spin_orbit_eV": 2.88}, "ground_state": {"method": "r²SCAN+U", "program": "dft", "energy_above_hull_meV_per_atom": 0, "band_gap_eV": 1.65, "magnetic_order": "none"}, "notes_on_the_results": {"notes": ["Spin–orbit coupling doesn't change the gap in r²SCAN on this structure, and so is taken not to change HSE06's."]}, "run_times": {"this_property": ["HSE06 single point with band energies (12 atoms, 96 k-points, bands at 10 k-points): 15 s on 16 vCPUs (AMD EPYC).", "r²SCAN single point, 2 runs (12 atoms): 9 s (96 k-points) and 9 s (448 k-points) on 4 vCPUs (AMD EPYC).", "r²SCAN single point with band energies (12 atoms, 96 k-points, bands at 187 k-points): 8 s on 16 vCPUs (AMD EPYC).", "r²SCAN single point with band energies, 2 runs (12 atoms, 96 k-points): 7 s (bands at 10 k-points) and 10 s (bands at 43 k-points) on 4 vCPUs (AMD EPYC).", "r²SCAN+SOC single point with band energies (12 atoms, 96 k-points, with a search for the band edges over many further k-points): 8 s on 16 vCPUs (AMD EPYC).", "Together these used 11 vCPU-minutes.", "Of these, the runs added for a hybrid functional (methods run: HSE06) used 4.0 vCPU-minutes.", "Of these, the runs added for a study of the band edges with spin–orbit coupling (methods run: r²SCAN, r²SCAN+SOC) used 6.6 vCPU-minutes.", "A calculation may also rest on runs that weren't added for it."]}}